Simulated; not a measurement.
{"formula": "Mg3V2O8", "space_group": "Cmce", "property": "thermal expansion", "method": {"name": "the quasi-harmonic approximation to first order (Grüneisen's relation), by finite displacements in r²SCAN", "program": "The DFT code for the forces and stresses, with our own scripts for the phonons and their sums", "known_error": "In our test of r²SCAN on 31 insulators without moments, mostly simple and all bonded in three dimensions, the mean coefficient near 300 K was typically 9% from the measured one, and nine in ten were within 20%, while the seven whose axes were compared, all uniaxial, were typically 1 × 10⁻⁶/K off along an axis and 4 at worst, which a crystal that expands more may exceed."}, "notes": ["The phonons are frozen waves at 2 special wavevectors, in supercells of up to 52 atoms, with the crystal pulled and pushed by up to 0.8%.", "The modes and the stiffness are kept as at 0 K, so above 300 K a real crystal's coefficient usually rises further than these do.", "The full quasi-harmonic approximation, which lets the crystal soften as it swells and here, as a simplification, takes each frequency as a straight line in the strain, tends to overshoot in insulators.", "The listed modes are at the volume of 0 K, and their Grüneisen parameters are for pressure from all sides. A single mode's is less sure than a group's, above all at a low frequency.", "Left out are defects, melting and other changes of phase, and any anharmonicity beyond the modes' shift with strain.", "A mean coefficient is over the directions, and at one temperature unless a range is named. The bulk moduli are Reuss's bound. Those at 0 and 300 K are the static lattice's at those temperatures' volumes, so they have only the softening that comes from swelling. The modes are grouped by frequency, and their Grüneisen parameters are weighted by heat capacity. Those, the thermal pressures and any compliances are at the volume of 0 K with zero-point motion, and the mean coefficient is the thermal pressure over three times the modulus there.", "Wavevectors q are in the reciprocal axes of the conventional cell.", "The remaining notes are on the crystal's structure and ground state.", "In our tests on thirteen oxides of pentavalent V, the gap in r²SCAN was from 13% narrower than the measured one to 30% wider, and more often wider."], "caution": "Some of these results are doubtful; see the notes after them.", "structure": {"cell": {"a": 6.032, "b": 11.436, "c": 8.292}, "sites": [["Mg", "4a", 0, 0, 0], ["Mg", "8e", 0.25, 0.1357, 0.25], ["V", "8f", 0, 0.1203, 0.6197], ["O", "8f", 0, 0.0024, 0.2458], ["O", "8f", 0, 0.2482, 0.7262], ["O", "16g", 0.2285, 0.1176, 0.501]], "relaxed_in": "r²SCAN", "starting_structure": "a calculated one from the Materials Project"}, "values": {"mean_linear_expansion_at_300_K_1e-6_per_K": 8.2, "expansion_by_axis_at_300_K_1e-6_per_K": {"a": 13.0, "b": 5.3, "c": 6.5}, "thermal_pressure_by_axis_at_300_K_MPa_per_K": {"a": 3.4, "b": 2.5, "c": 2.7}, "compliances_at_0_K_per_TPa": {"S11": 5.95, "S22": 5.26, "S33": 6.0, "S12": -1.1, "S13": -1.59, "S23": -1.64}, "mean_linear_expansion_by_temperature_1e-6_per_K": {"100 K": 2.5, "200 K": 6.3, "300 K": 8.2, "400 K": 9.2, "500 K": 9.8, "700 K": 10.4, "1000 K": 10.7, "1300 K": null}, "mean_linear_expansion_from_300_to_1000_K_1e-6_per_K": 10.0, "fully_quasi_harmonic_expansion_at_300_K_1e-6_per_K": 8.5, "mean_gruneisen_parameter_at_300_K": 1.08, "mean_frequency_by_third_of_the_modes_cm-1": {"lowest": 202, "middle": 359, "highest": 690}, "gruneisen_parameter_by_third_of_the_modes": {"lowest": 0.9, "middle": 1.4, "highest": 1.0}, "part_of_mean_expansion_by_third_of_the_modes_1e-6_per_K": {"lowest": 2.9, "middle": 3.8, "highest": 1.5}, "thermal_pressure_at_300_K_MPa_per_K": 2.9, "zero_point_swelling_percent_of_volume": 0.93, "volume_at_300_K_Å3_per_atom": 11.14, "density_at_300_K_g_per_cm3": 3.47, "static_bulk_modulus_GPa": 120, "bulk_modulus_at_0_K_GPa": 117, "bulk_modulus_at_300_K_GPa": 115, "heat_capacity_at_constant_pressure_at_300_K_J_per_K_mol_atoms": 18.1, "specific_heat_at_300_K_J_per_g_K": 0.775, "calculated_wavevectors": [{"at": "q = (0, 0, 1/2)", "percent_of_zone": 50.0, "modes_as_cm-1_and_gruneisen_parameter": [[83, 0.0], [83, 0.0], [93, 0.4], [93, 0.4], [143, 1.2], [143, 1.2], [162, 1.1], [162, 1.1], [177, 0.47], [177, 0.47], [187, 1.01], [187, 1.01], [203, 1.25], [203, 1.25], [216, 0.84], [216, 0.84], [227, 0.84], [227, 0.84], [247, 0.1], [247, 0.1], [255, 1.53], [255, 1.53], [283, 1.83], [283, 1.83], [293, 0.16], [293, 0.16], [297, 1.36], [297, 1.36], [307, 1.31], [307, 1.31], [314, 1.04], [314, 1.04], [330, 1.62], [330, 1.62], [339, 0.66], [339, 0.66], [343, 2.43], [343, 2.43], [353, 2.1], [353, 2.1], [369, 1.52], [369, 1.52], [375, 0.92], [375, 0.92], [383, 1.3], [383, 1.3], [402, 1.45], [402, 1.45], [420, 0.95], [420, 0.95], [439, 1.16], [439, 1.16], [442, 1.05], [442, 1.05], [458, 1.32], [458, 1.32], [468, 0.89], [468, 0.89], [486, 1.15], [486, 1.15], [488, 1.23], [488, 1.23], [701, 1.0], [701, 1.0], [749, 0.86], [749, 0.86], [822, 0.53], [822, 0.53], [843, 0.45], [843, 0.45], [846, 0.74], [846, 0.74], [856, 0.75], [856, 0.75], [881, 0.56], [881, 0.56], [936, 0.53], [936, 0.53]]}, {"at": "q = (1/2, 1/2, 1/2)", "percent_of_zone": 50.0, "modes_as_cm-1_and_gruneisen_parameter": [[134, 1.0], [134, 1.0], [143, 0.5], [143, 0.5], [152, 1.2], [152, 1.2], [155, 1.2], [155, 1.2], [182, 0.64], [182, 0.64], [194, 1.05], [194, 1.05], [209, 1.04], [209, 1.04], [215, 0.94], [215, 0.94], [236, 1.23], [236, 1.23], [237, 1.03], [237, 1.03], [258, 0.87], [258, 0.87], [276, 1.08], [276, 1.08], [288, 0.9], [288, 0.9], [303, 1.74], [303, 1.74], [313, 1.57], [313, 1.57], [323, 1.36], [323, 1.36], [323, 1.59], [323, 1.59], [339, 0.94], [339, 0.94], [349, 1.45], [349, 1.45], [358, 1.51], [358, 1.51], [361, 1.46], [361, 1.46], [371, 1.89], [371, 1.89], [386, 0.74], [386, 0.74], [392, 0.77], [392, 0.77], [420, 1.05], [420, 1.05], [421, 1.24], [421, 1.24], [438, 1.05], [438, 1.05], [456, 1.02], [456, 1.02], [477, 1.23], [477, 1.23], [480, 1.29], [480, 1.29], [512, 1.07], [512, 1.07], [695, 1.0], [695, 1.0], [696, 0.98], [696, 0.98], [827, 0.75], [827, 0.75], [832, 0.57], [832, 0.57], [864, 0.56], [864, 0.56], [874, 0.5], [874, 0.5], [883, 0.73], [883, 0.73], [931, 0.51], [931, 0.51]]}]}, "measured": ["Measured: density 3.473 g/cm³ (orthorhombic, calculated from unit cell, X-ray).", "Measured: density 3.473 g/cm³ (orthorhombic, calculated crystallographic density)."], "ground_state": {"method": "r²SCAN", "program": "dft", "energy_above_hull_meV_per_atom": 0, "magnetic_order": "none"}, "notes_on_the_results": {"notes": ["As a check, a set that samples the zone more coarsely (one special wavevector, in a supercell of 52 atoms) gives a mean coefficient of 8.5 × 10⁻⁶/K and a mean Grüneisen parameter of 1.11, both at 300 K. Along an axis the two sets' coefficients differ by up to 1.0 × 10⁻⁶/K. Both sets were chosen by the learned potentials PET-OMAD and PET-MAD, which give 13.1 and 8.7 × 10⁻⁶/K for the mean coefficient at 300 K, on structures that the potentials relaxed and DFT didn't.", "By 1300 K its length along an axis has changed by over 1.7%, beyond which this first-order theory isn't trusted. At face value, and if the crystal stays solid, its mean coefficient is 10.8 × 10⁻⁶/K at 1300 K, which isn't counted as a result.", "In the coarser set of wavevectors, the Grüneisen parameters of the groups of modes differ by up to 0.20, and their mean frequencies by up to 1%.", "No mode at these wavevectors has a negative Grüneisen parameter.", "In DFT the crystal has no imaginary mode at the wavevectors that were calculated for these numbers, near the volume that zero-point motion gives it. It is stable throughout the zone in the learned potentials PET-OMAD, PET-MAD and PET-OMat, on structures that the potentials relaxed and DFT didn't.", "A separate calculation of its harmonic spectrum, by frozen waves, found no imaginary mode at its own wavevectors.", "The remaining notes are on the crystal's structure and ground state.", "An estimate puts this formula's other structure higher. It rests on a stored DFT result in the DFT code's r²SCAN+rVV10, shifted by a fit to the scale of the DFT code's r²SCAN. Only the shift depends on a structure that a learned potential relaxed."]}, "run_times": {"this_property": ["The learned potential PET-OMAD, relaxation, and quasi-harmonic phonons in supercells (26-atom unit cell): 9.9 min on 4 vCPUs (AMD EPYC).", "The learned potential PET-MAD, relaxation, and quasi-harmonic phonons in supercells (26-atom unit cell): 7.6 min on 4 vCPUs (Intel Xeon).", "The learned potential PET-OMat, relaxation, and quasi-harmonic phonons in supercells (26-atom unit cell): 5.3 min on 4 vCPUs (AMD EPYC).", "r²SCAN single point, 36 runs (26 atoms, 90 k-points): 22 to 42 s each on 4 vCPUs, summing to 18 min.", "r²SCAN single point, 276 runs (52 atoms): from 8 s (16 k-points) to 59 s (24 k-points) on 16 vCPUs, summing to 91 min.", "Together these used 27 vCPU-hours."]}}